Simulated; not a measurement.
{"formula": "PuSeS", "space_group": "P2_1/c", "property": "electric field gradients and quadrupole couplings", "method": {"name": "r²SCAN", "program": "dft", "known_error": "In our tests on 74 crystals, none a known magnet or with a U, 83 quadrupole couplings lay typically 10% from the measured ones, but small ones can be far off, and in four salts with nearly degenerate d orbitals Fe's Mössbauer splittings were mostly 1.6 to 3 times too large."}, "notes": ["The gradients are for atoms at rest. Vzz is the tensor's principal value of largest size. A coupling is the size of eQVzz/h, for the isotope's tabulated quadrupole moment Q (Stone, IAEA, INDC(NDS)-0833, 2021).", "Spin–orbit coupling is left out, which can move the gradients at and beside Pu. In our tests it moved some heavy elements' by next to nothing, and Bi's in Bi₂Se₃ by over half.", "The gradients are those of the magnetic state, whose order, uneven filling of the orbitals or slight distortion can give a site a gradient or an asymmetry that the structure's symmetry forbids. Where it makes a site's atoms differ, the largest is given. An NQR line leaves out the hyperfine field of that order, which would split it.", "The remaining notes are on the crystal's structure and ground state.", "A partly filled 5f shell has several states in r²SCAN, and a calculation can end in one that is up to 0.1 eV per atom above the lowest, with another gap and another ranking of the magnetic orders.", "r²SCAN puts the filled 5f levels of plutonium too high and the empty ones too low, which can close a gap, and then makes its magnetic order unreliable.", "r²SCAN can give a metal moments that are too large, or that the real one lacks, and can choose the wrong order."], "caution": "Some of these results are doubtful; see the notes after them.", "values": {"sites": {"Pu": {"Vzz_1e21_V_per_m2": null}, "Se": {"Vzz_1e21_V_per_m2": 34.8, "asymmetry": 0.34}, "S": {"Vzz_1e21_V_per_m2": -2.68, "asymmetry": 0.36, "Vzz_axis": "along a (towards a neighbouring Pu)", "isotope": "33S", "quadrupole_coupling_size_MHz": 4.5, "highest_NQR_line_MHz": 2.3}}}, "structure": {"cell": {"a": 8.234, "b": 4.051, "c": 8.093, "beta": 90.12}, "sites": [["Pu", "4e", 0.2106, 0.2319, 0.3731], ["Se", "4e", 0.4987, 0.7011, 0.3793], ["S", "4e", 0.1367, 0.743, 0.1249]], "relaxed_in": "r²SCAN", "starting_structure": "a calculated one from the Open Quantum Materials Database"}, "ground_state": {"method": "r²SCAN", "program": "dft", "energy_above_hull_meV_per_atom": 4, "magnetic_order": "ferromagnetic"}, "notes_on_the_results": {"notes": ["In 10²¹ V/m², Vzz comes out as −6.43 (asymmetry 0.74) at Pu. That isn't given as a value, since the f shell may be partly filled, and this calculation can't be relied on for which of its orbitals are filled.", "By Löwdin's projections, S's p orbital along the axis of Vzz holds 1.56 electrons, and the two across it 1.51 each on average. These counts move charge from anions to cations, so they compare only between sites with like neighbours, and to about 0.03 electron. In our tests an imbalance of under 0.2 electron followed the gradient poorly.", "At Se, a coarser mesh of k-points may change the gradient by up to a quarter, or by 0.04 × 10²¹ V/m² where it is small.", "The remaining notes are on the crystal's structure and ground state.", "The ground state's moments on plutonium are the spins alone, without the orbital moments that spin–orbit coupling brings. The real moments on plutonium, and their order, may be quite different, or they may vanish."]}, "run_times": {"this_property": ["r²SCAN single point with electric field gradients, 2 runs (12 atoms, spin-polarised): 2.3 min (324 k-points) and 4.6 min (720 k-points) on 16 vCPUs (Intel Xeon).", "r²SCAN single point (12 atoms, 432 k-points, spin-polarised): 4.1 min on 16 vCPUs (Intel Xeon).", "Together these used 2.9 vCPU-hours."]}}